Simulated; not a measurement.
{"formula": "K3BiTe3", "space_group": "P2_13", "property": "effective masses", "method": {"name": "r²SCAN+rVV10 without spin–orbit coupling or phonons, as the bare bands' conductivity masses, averaged over each edge's carriers at 300 K", "program": "The DFT code and BoltzTraP2 26.3.1"}, "notes": ["The distance to the next band is the least at one k-point, among the states within 0.1 eV of the edge.", "Spin–orbit coupling on its heavy atoms can change the masses markedly.", "Coordinates of k are in the reciprocal axes of the conventional cell.", "The remaining notes are on the crystal's structure and ground state.", "Without spin–orbit coupling, the gap in r²SCAN+rVV10 of a compound of Pb, Bi or Po can be far wider than the real one, as it is in PbTe and Bi₂Te₃.", "With spin–orbit coupling a gap in r²SCAN+rVV10 is usually too narrow, so it needn't be nearer the real one than the gap without."], "caution": "Some of these results are doubtful; see the notes after them.", "values": {"electron_mass_mₑ": 2.2, "electron_density_of_states_mass_mₑ": 7.7, "effective_density_of_conduction_states_at_300_K_per_cm3": 5.4e+20, "conduction_bottom_at": "near k = (0.44, 0, 0)", "distance_to_the_next_conduction_band_eV": 0.0, "hole_mass_mₑ": 4.5, "hole_density_of_states_mass_mₑ": 7.8, "effective_density_of_valence_states_at_300_K_per_cm3": 5.5e+20, "valence_top_at": "near k = (0.11, 0, 0)", "distance_to_the_next_valence_band_eV": 0.0}, "structure": {"cell": {"a": 10.274}, "sites": [["K", "4a", 0.0737, 0.0737, 0.0737], ["K", "4a", 0.319, 0.319, 0.319], ["K", "4a", 0.8287, 0.8287, 0.8287], ["Bi", "4a", 0.5385, 0.5385, 0.5385], ["Te", "12b", 0.0014, 0.729, 0.1196]], "relaxed_in": "r²SCAN+rVV10", "starting_structure": "a measured one from the Crystallography Open Database"}, "ground_state": {"method": "r²SCAN+rVV10", "program": "dft", "energy_above_hull_meV_per_atom": 0, "magnetic_order": "none"}, "notes_on_the_results": {"notes": ["The remaining notes are on the crystal's structure and ground state.", "The ground state's band edges weren't searched for again with spin–orbit coupling, so its gap with that may be too wide."], "on_the_method": {"known_error": "We have no test on bands as narrow as its holes', whose masses depend strongly on the functional, and whose real carriers often hop as small polarons."}}, "run_times": {"this_property": ["r²SCAN+rVV10 single point with band energies, 7 runs (28 atoms, 3×3×3 k-mesh): from 11 s (bands at 2 k-points) to 5.3 min (bands at 320 k-points) on 16 vCPUs (AMD EPYC), summing to 17 min.", "BoltzTraP2, band interpolation and Boltzmann transport (28 atoms, 16 bands, 297 irreducible k-points): 6 s on 4 vCPUs (AMD EPYC).", "Together these used 4.6 vCPU-hours."]}}